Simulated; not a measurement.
{"formula": "GeSb2Te4", "space_group": "R3m", "property": "point defect", "of": {"defect": "interstitial Te"}, "method": {"name": "HSE06 supercell at one k-point, with the atoms held where r²SCAN+rVV10 left them after a search in PBEsol, and corrected for its size", "program": "VASP 6.6.1, with our DFT code for the band gap and the permittivities, and pydefect 0.10.1 for the correction", "known_error": "This sort of defect wasn't checked systematically, but donors' levels deeper than 0.1 eV were 0.3 eV from measured ones on average, and anion vacancies' 0.5 eV."}, "notes": ["Only its likeliest places were calculated, so a lower one may have been missed. Only the nearest neighbours are listed, so longer bonds may be left out.", "The remaining notes are on the crystal's structure and ground state.", "Without spin–orbit coupling, a narrow gap in r²SCAN+rVV10 of a compound of Sb, Te, Hg or Tl can be too wide as well as too narrow.", "With spin–orbit coupling a gap in r²SCAN+rVV10 is usually too narrow, so it needn't be nearer the real one than the gap without."], "caution": "Some of these results are doubtful; see the notes after them.", "structure": {"cell": {"a": 4.243, "c": 41.948}, "sites": [["Ge", "3a", 0, 0, 0], ["Sb", "3a", 0, 0, 0.1452], ["Sb", "3a", 0, 0, 0.5739], ["Te", "3a", 0, 0, 0.2821], ["Te", "3a", 0, 0, 0.4379], ["Te", "3a", 0, 0, 0.7], ["Te", "3a", 0, 0, 0.8603]], "relaxed_in": "r²SCAN+rVV10", "starting_structure": "a calculated one from the Materials Project"}, "values": {"host_band_gap_eV": 0.4}, "ground_state": {"method": "r²SCAN+rVV10", "program": "our DFT code", "energy_above_hull_meV_per_atom": 15, "magnetic_order": "none"}, "notes_on_the_results": {"notes": ["Charges from +2 to −2 were calculated, in a supercell of 49 atoms whose images lie 11.2 Å apart. There, at one mean-value k-point, away from Γ, VASP relaxed 17 defect structures with PBEsol, and then, with r²SCAN+rVV10, the best at each charge that the defect held. A relaxation stops, often at its first step in the second functional, once it is predicted to gain under 4 meV more in the first or 8 meV in the second, and that gain is counted. One that runs out of steps may have up to 50 meV left. The size correction (after Kumagai and Oba) uses a static permittivity of 34 to 156 by axis, from our DFT code's perturbation theory with r²SCAN. That functional gives this crystal a direct gap of only 0.25 eV, so the permittivity is a rough one, from a coarse k-mesh that avoids the points of high symmetry.", "VASP then ran HSE06 on three of the defect's structures and on the perfect cell, with the atoms held. Those are the states that were stable in r²SCAN or might become so, and the hybrid hasn't tested any other charge. The valence-band top is the perfect cell's highest level, moved by r²SCAN's step from its k-point to the true top, and the gap of 0.4 eV is HSE06's by our DFT code. Spin–orbit coupling is left out, and may narrow that gap by up to a few tenths of an eV.", "A carrier is widely spread in the hybrid. In so small a cell its exchange with itself and the size correction then make its level too deep, so that isn't settled.", "As the Fermi level rises through the gap, the defect's charge seems to go from +2 to 0. (+2/0) isn't settled, and came out 0.04 eV above the valence-band top and 0.36 eV below the conduction-band bottom. It takes more than one electron at once, but there the charge +1 lies 0.01 eV higher, so near that a negative U isn't shown. No negative state was found to be stable in the gap.", "Counting from the valence-band top, the study from r²SCAN+rVV10's energies, in the same gap, has no level in the gap.", "At a charge of 0, it has 1 Ge at 2.63 Å and 3 Te at 2.69 to 3.17 Å, and one Te atom has moved 1.1 Å away from it. At a charge of +2, it has 1 Te at 2.65 Å and 2 Ge at 2.77 to 2.89 Å, and one Te atom has moved 1.4 Å away from it.", "At a charge of +2 a carrier has a wide orbital, which in so small a cell gains up to 0.09 eV too much by exchange with itself, so it may be bound that much less.", "That near the valence-band top, and at so high a charge, (+2/0) may not lie in the gap at all, given the error of the correction for the cell's size.", "The remaining notes are on the crystal's structure and ground state.", "Another structure of this formula, one from Alexandria in space group R-3m, lies 7 meV per atom below the crystal."]}, "run_times": {"this_property": ["Our DFT code, r²SCAN single point, 2 runs (7 atoms): 5 s (49 k-points) and 8 s (196 k-points) on 4 vCPUs (AMD EPYC 9R45).", "Our DFT code, r²SCAN single point with band energies, 4 runs (7 atoms): from 6 s (121 k-points, bands at 3 k-points) to 14 s (121 k-points, bands at 88 k-points) on 4 vCPUs, summing to 39 s.", "Our DFT code, HSE06 single point with band energies, 2 runs (7 atoms, 100 k-points, bands at 3 k-points): 74 to 80 s each on 16 vCPUs (AMD EPYC).", "Our DFT code, r²SCAN DFPT permittivity and Born charges with their ground state (7 atoms, 49 k-points): 4.8 min on 4 vCPUs (Intel Xeon 6975P-C).", "Our DFT code, r²SCAN DFPT Γ-point phonons with their ground state (7 atoms, 49 k-points): 14 min on 4 vCPUs (AMD EPYC 9R45).", "pydefect, finite-size charge corrections, 18 runs: 2 to 4 s each on 4 vCPUs, summing to 49 s.", "Its runs, timed or not, include those on the perfect crystal, and the semilocal search for the defect's structures."]}}